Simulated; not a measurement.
{"formula": "Al2O3", "space_group": "R-3c", "property": "the elastic constants, and the bulk, shear and Young's moduli", "method": {"name": "small strains, starting from the crystal as relaxed in r²SCAN+D3", "program": "our DFT code", "run_in": "r²SCAN+D3", "as_run": ["Our DFT code strained the relaxed crystal, in r²SCAN+D3."], "in_general": "The cell is strained slightly along each independent direction, its atoms are relaxed, and the elastic constants are read from the stresses, in the ground state's own method and magnetic order. The moduli are Hill's means for a dense polycrystal at 0 K. They say how a perfect crystal gives at first, and nothing of when it yields or breaks. Our DFT code, VASP or ABINIT gives the forces and stresses, and our own scripts fit the constants to them. Outside our DFT code they also relax the atoms, and they correct VASP's stress for its cutoff."}, "notes": ["Our DFT code strained the relaxed crystal, in r²SCAN+D3."], "values": {"bulk_modulus_in_GPa": 261, "shear_modulus_in_GPa": 169, "Young's_modulus_in_GPa": 416}, "structure": {"cell": {"a": 4.746, "c": 12.957}, "sites": [["Al", "12c", 0, 0, 0.1481], ["O", "18e", 0.3064, 0, 0.25]], "relaxed_in": "r²SCAN+D3", "starting_structure": "a measured one from the Crystallography Open Database"}, "notes_on_the_results": {"notes": ["Elastic constants in GPa (atoms relaxed under strains of about 1%, x along a and y in the plane of a and b): C₁₁ = 508, C₁₂ = 165, C₁₃ = 123, C₃₃ = 511, C₄₄ = 155, C₁₄ = 21.3.", "A polycrystal, by Hill's mean: bulk modulus 261 GPa, shear modulus 169 GPa, Young's modulus 416 GPa, Poisson's ratio 0.23."]}, "run_times": {"this_calculation": ["Our DFT code, r²SCAN+D3 relaxation in a fixed cell for the elastic constants, 4 runs (10 atoms, 6×6×6 k-mesh): from 6 s (4 steps) to 23 s (5 steps) on 16 vCPUs (Intel Xeon), summing to 59 s."]}}